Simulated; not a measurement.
{"formula": "NiRuRh2", "space_group": "Pmmm", "property": "magnetic ground state among collinear orders", "method": {"name": "r²SCAN", "program": "dft", "known_error": "On metals of V to Ni other than oxides and halides in our tests, it told rightly whether a magnet has a net moment or is an antiferromagnet in 82 of 96, made strong magnets' net moments 14% too large on average, and gave moments to 13 of 22 that have no magnetic order. Its competing phases and elements may have used any of our builds. Put on one zero, their energies agreed within 0.13 meV per atom in nine of ten, but about one magnetic run in fifty ended in another state."}, "notes": ["The moments are spins alone, and a site's is that within a sphere whose radius is about 0.4 of its atom's shortest bond.", "Plain r²SCAN's moments in the antiferromagnetic metals that we tested were about right where the measured ones are large, but 1 to 2 μB too high where those are about 2 μB or less. Plain r²SCAN also gives moments, small or large, to many metals that have no magnetic order."], "caution": "Some of these results are doubtful; see the notes after them.", "structure": {"cell": {"a": 2.663, "b": 3.703, "c": 5.248}, "sites": [["Ni", "1a", 0, 0, 0], ["Ru", "1c", 0, 0, 0.5], ["Rh", "2t", 0.5, 0.5, 0.2462]], "relaxed_in": "r²SCAN", "starting_structure": "a calculated one from the Alexandria database"}, "values": {"magnetic_order": "antiferromagnetic", "kind_of_order_is_decided_in_this_method": true, "net_moment_μB_per_formula_unit": 0.0, "site_moments_μB": {"Ni": [0.5, -0.5], "Rh": [0.1, -0.1]}, "list_of_orders": [{"order": "the ground state's order (spins opposed in none of the Ni–Ni pairs at 2.66 Å, none at 3.70 Å and all at 5.25 Å)", "energy_meV_per_magnetic_atom": -7.0}, {"order": "spins opposed in none of the Ni–Ni pairs at 2.66 Å, all at 3.70 Å and none at 5.25 Å (0.2 μB on Ru)", "energy_meV_per_magnetic_atom": -4.0}, {"order": "parallel spins", "energy_meV_per_magnetic_atom": 0}, {"order": "spins opposed in all of the Ni–Ni pairs at 2.66 Å, none at 3.70 Å and none at 5.25 Å (0.3 μB on Ru)", "energy_meV_per_magnetic_atom": 0.6}]}, "ground_state": {"method": "r²SCAN", "program": "dft", "energy_above_hull_meV_per_atom": 48}, "notes_on_the_results": {"notes": ["By their coarse meshes of k-points, the list's energies can be several meV off.", "Spins are parallel out to 4.56 Å, and opposed in all of the Ni–Ni pairs at 5.25 Å and in none at 5.33 Å. The spins form alternating (001) layers, 5.2 Å apart.", "This is the lowest state found from 11 collinear starts. The list's distances and energies, per Ni, are from rougher runs with fewer k-points, on the structure relaxed from parallel spins. With the two compared states relaxed and with the full k-points, this state lies 4.7 meV per Ni below parallel spins. The list leaves out further states, from +1.2 up."]}}